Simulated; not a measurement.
{"series": "The I1 stacking fault on (0 0 0 1) in wurtzite AlN, by biaxial strain", "what_changes": "the biaxial strain", "about": "These values are gathered from the members' own records, and the series may have further members that aren't given here. A pair of members is compared in the methods that have both. The methods disagree on it if two put it in opposite orders, each by more than any stated margin, and it's otherwise too close to tell if one is within that margin. Signs are counted likewise. A percentage is null where the mean size is within the margin. Agreement between methods doesn't show that they're right.", "quantities": [{"quantity": "the fault's energy, in mJ/m²", "methods_and_checks": [{"for": ["−2% of biaxial strain", "+2% of biaxial strain"], "about": "r²SCAN relaxed a member in the DFT code, with plane waves and PAW, and any other functional is a single point on that structure, scaled to its own volume but for HSE06 and TASK. The strain lies in the fault's plane, and the crystal is free along the normal. Against measured intrinsic, I2 and single Shockley faults in 20 semiconductors, the median error was 10% (6 mJ/m²) in r²SCAN, 11% in HSE06, 18% in PBEsol and 29% in LDA. r²SCAN missed by a factor of 1.7 to 4.6 in ZnO, where it was low, and in GaN, InN, BeO, ZnS and ZnSe, where it was high. Other stackings' energies weren't checked. The effect of strain or of carriers hasn't been checked against measurements."}, {"for": ["none"], "about": "r²SCAN relaxed a member in the DFT code, with plane waves and PAW, and any other functional is a single point on that structure, scaled to its own volume but for HSE06 and TASK. Against measured intrinsic, I2 and single Shockley faults in 20 semiconductors, the median error was 10% (6 mJ/m²) in r²SCAN, 11% in HSE06, 18% in PBEsol and 29% in LDA. r²SCAN missed by a factor of 1.7 to 4.6 in ZnO, where it was low, and in GaN, InN, BeO, ZnS and ZnSe, where it was high. Other stackings' energies weren't checked."}], "members": [{"member": "−2% of biaxial strain", "r2SCAN": 77.9, "HSE06": 86.1, "PBEsol": 68.9, "LDA": 70.4}, {"member": "none", "r2SCAN": 106.0, "HSE06": 116.0, "PBEsol": 97.0, "LDA": 99.9}, {"member": "+2% of biaxial strain", "r2SCAN": 140.0, "HSE06": 153.0, "PBEsol": 132.0, "LDA": 137.0}], "agreement": {"margin": 2.0, "all methods": {"on_each_member's_sign": {"agree": 3, "disagree": 0}, "on_each_pair's_order": {"agree": 3, "disagree": 0}}, "HSE06 against r2SCAN": {"on_each_member's_sign": {"agree": 3, "disagree": 0}, "on_each_pair's_order": {"agree": 3, "disagree": 0}, "mean_difference": 10.4, "mean_absolute_difference_as_percent_of_the_mean_size": 9.6, "mean_absolute_difference_in_changes_between_members_as_percent_of_their_mean_size": 7.7}, "PBEsol against r2SCAN": {"on_each_member's_sign": {"agree": 3, "disagree": 0}, "on_each_pair's_order": {"agree": 3, "disagree": 0}, "mean_difference": -8.67, "mean_absolute_difference_as_percent_of_the_mean_size": 8.0, "mean_absolute_difference_in_changes_between_members_as_percent_of_their_mean_size": 1.6}, "LDA against r2SCAN": {"on_each_member's_sign": {"agree": 3, "disagree": 0}, "on_each_pair's_order": {"agree": 3, "disagree": 0}, "mean_difference": -5.53, "mean_absolute_difference_as_percent_of_the_mean_size": 5.1, "mean_absolute_difference_in_changes_between_members_as_percent_of_their_mean_size": 7.2}}}, {"quantity": "the narrowing of the gap in the repeated cell, in eV", "methods_and_checks": [{"for": ["−2% of biaxial strain", "+2% of biaxial strain"], "about": "Repeating the fault confines an edge that it doesn't bind, which lessens a narrowing or makes it negative. A lone fault has no such part. r²SCAN relaxed a member in the DFT code, with plane waves and PAW, and any other functional is a single point on that structure, scaled to its own volume but for HSE06 and TASK. Against 12 measured falls of an exciton's energy at stacking faults, HSE06's narrowing had a median error of 23% (0.03 eV). It was within 15% for six of seven faults in 4H-SiC and 78% too large for the (4,1) fault, and 31 to 52% too small in GaN, ZnO and GaAs. Other boundaries' levels weren't checked. Cells half as long again moved five narrowings by 0.02 eV (14%) on average, and more than doubled 3C-SiC's, which is polar. The effect of strain or of carriers hasn't been checked against measurements."}, {"for": ["none"], "about": "Repeating the fault confines an edge that it doesn't bind, which lessens a narrowing or makes it negative. A lone fault has no such part. r²SCAN relaxed a member in the DFT code, with plane waves and PAW, and any other functional is a single point on that structure, scaled to its own volume but for HSE06 and TASK. Against 12 measured falls of an exciton's energy at stacking faults, HSE06's narrowing had a median error of 23% (0.03 eV). It was within 15% for six of seven faults in 4H-SiC and 78% too large for the (4,1) fault, and 31 to 52% too small in GaN, ZnO and GaAs. Other boundaries' levels weren't checked. Cells half as long again moved five narrowings by 0.02 eV (14%) on average, and more than doubled 3C-SiC's, which is polar."}], "members": [{"member": "−2% of biaxial strain", "HSE06": 0.311, "r2SCAN": 0.251, "TASK": 0.433}, {"member": "none", "HSE06": 0.051, "r2SCAN": 0.051, "TASK": 0.066}, {"member": "+2% of biaxial strain", "HSE06": 0.085, "r2SCAN": 0.085, "TASK": 0.108}], "agreement": {"margin": 0.01, "all methods": {"on_each_member's_sign": {"agree": 3, "disagree": 0}, "on_each_pair's_order": {"agree": 3, "disagree": 0}}, "r2SCAN against HSE06": {"on_each_member's_sign": {"agree": 3, "disagree": 0}, "on_each_pair's_order": {"agree": 3, "disagree": 0}, "mean_difference": -0.02, "mean_absolute_difference_as_percent_of_the_mean_size": 13.4, "mean_absolute_difference_in_changes_between_members_as_percent_of_their_mean_size": 23.1}, "TASK against HSE06": {"on_each_member's_sign": {"agree": 3, "disagree": 0}, "on_each_pair's_order": {"agree": 3, "disagree": 0}, "mean_difference": 0.0533, "mean_absolute_difference_as_percent_of_the_mean_size": 35.8, "mean_absolute_difference_in_changes_between_members_as_percent_of_their_mean_size": 41.2}}}]}